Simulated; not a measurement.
{"formula": "Ni15Al4As", "space_group": "P4/mmm", "property": "magnetic ground state among collinear orders", "method": {"name": "r²SCAN", "program": "dft", "known_error": "On metals of V to Ni other than oxides and halides in our tests, it told rightly whether a magnet has a net moment or is an antiferromagnet in 82 of 96, made strong magnets' net moments 14% too large on average, and gave moments to 13 of 22 that have no magnetic order. Its competing phases and elements may have used any of our builds. Put on one zero, their energies agreed within 0.13 meV per atom in nine of ten, but about one magnetic run in fifty ended in another state."}, "notes": ["The moments are spins alone, and a site's is that within a sphere whose radius is about 0.4 of its atom's shortest bond.", "A label such as Ni2 counts that element's sites, in the structure's order.", "Plain r²SCAN's moments in the antiferromagnetic metals that we tested were about right where the measured ones are large, but 1 to 2 μB too high where those are about 2 μB or less. Plain r²SCAN also gives moments, small or large, to many metals that have no magnetic order."], "caution": "Some of these results are doubtful; see the notes after them.", "structure": {"cell": {"a": 3.523, "c": 17.714}, "sites": [["Ni", "1a", 0, 0, 0], ["Ni", "2e", 0, 0.5, 0.5], ["Ni", "2g", 0, 0, 0.2001], ["Ni", "2g", 0, 0, 0.4002], ["Ni", "4i", 0, 0.5, 0.1008], ["Ni", "4i", 0, 0.5, 0.3008], ["Al", "2h", 0.5, 0.5, 0.2023], ["Al", "2h", 0.5, 0.5, 0.4005], ["As", "1c", 0.5, 0.5, 0]], "relaxed_in": "r²SCAN", "starting_structure": "a calculated one from the Alexandria database"}, "values": {"magnetic_order": "antiferromagnetic", "kind_of_order_is_decided_in_this_method": false, "net_moment_μB_per_formula_unit": 0.0, "site_moments_μB": {"Ni2": [0.35, -0.35], "Ni3": [0.35, -0.35], "Ni4": [0.37, -0.37], "Ni5": [0.28, -0.28], "Ni6": [0.37, -0.37], "Al2": [0.03, -0.03]}, "list_of_orders": [{"order": "the ground state's order (spins opposed in none of the Ni4–Ni4 pairs at 3.53 Å, none of the Ni3–Ni4 pairs at 3.54 Å and all of the Ni5–Ni5 pairs at 3.57 Å)", "energy_meV_per_magnetic_atom": -1.4}, {"order": "parallel spins", "energy_meV_per_magnetic_atom": 0}, {"order": "spins opposed in 1/5 of the Ni4–Ni4 pairs at 3.53 Å, none of the Ni3–Ni4 pairs at 3.54 Å and all of the Ni5–Ni5 pairs at 3.57 Å (0.4 μB on only 6/7 of the Ni)", "energy_meV_per_magnetic_atom": 3.1}]}, "ground_state": {"method": "r²SCAN", "program": "dft", "energy_above_hull_meV_per_atom": 11}, "notes_on_the_results": {"notes": ["By their coarse meshes of k-points, the list's energies can be several meV off.", "The magnetic order is undecided, since the lowest states are too close to rank with confidence. One of them has a net moment of 3.6 μB per formula unit, and the values are for another. Spins are parallel out to 3.54 Å, and opposed in all of the Ni5–Ni5 pairs at 3.57 Å and in none of the Ni3–Ni5 pairs at 4.31 Å. DFT often gives a metal weak moments that the real one lacks, so this one's may not be real.", "This is the lowest state found from 71 collinear starts. The list's distances and energies, per magnetic atom, are from rougher runs with fewer k-points, on the structure relaxed from parallel spins. With the full k-points, and relaxed only where that promised a gain, this state lies 1.5 meV per magnetic atom below parallel spins. Relaxing this order promised next to no gain, so its structure is the one to which the parallel start relaxed. The list leaves out further states, from +4.5 up. The atoms that count as magnetic here are 93% of the Ni."]}}